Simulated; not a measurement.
{"formula": "Ti12ZnIn3", "space_group": "P4/mmm", "property": "electric field gradients and quadrupole couplings", "method": {"name": "r²SCAN", "program": "dft", "known_error": "In our tests on 74 crystals, none a known magnet or with a U, 83 quadrupole couplings lay typically 10% from the measured ones, but small ones can be far off, and in four salts with nearly degenerate d orbitals Fe's Mössbauer splittings were mostly 1.6 to 3 times too large."}, "notes": ["The gradients are for atoms at rest. Vzz is the tensor's principal value of largest size. A coupling is the size of eQVzz/h, for the isotope's tabulated quadrupole moment Q (Stone, IAEA, INDC(NDS)-0833, 2021). A site's number counts its element's sites in the structure's order.", "Spin–orbit coupling is left out, which can move the gradients at and beside In. In our tests it moved some heavy elements' by next to nothing, and Bi's in Bi₂Se₃ by over half.", "The gradients are those of the magnetic state, whose order, uneven filling of the orbitals or slight distortion can give a site a gradient or an asymmetry that the structure's symmetry forbids. Where it makes a site's atoms differ, the largest is given. An NQR line leaves out the hyperfine field of that order, which would split it.", "The remaining notes are on the crystal's structure and ground state.", "r²SCAN can give a metal moments that are too large, or that the real one lacks, and can choose the wrong order."], "caution": "Some of these results are doubtful; see the notes after them.", "values": {"sites": {"Ti1": {"Vzz_1e21_V_per_m2": -0.66, "asymmetry": 0.0, "isotope": "49Ti", "quadrupole_coupling_size_MHz": 3.93, "highest_NQR_line_MHz": 0.843}, "Ti2": {"Vzz_1e21_V_per_m2": -1.53, "asymmetry": 0.0, "isotope": "49Ti", "quadrupole_coupling_size_MHz": 9.12, "highest_NQR_line_MHz": 1.95}, "Ti3": {"Vzz_1e21_V_per_m2": -1.36, "asymmetry": 0.0, "isotope": "49Ti", "quadrupole_coupling_size_MHz": 8.11, "highest_NQR_line_MHz": 1.74}, "Ti4": {"Vzz_1e21_V_per_m2": -0.93, "asymmetry": 0.09, "isotope": "49Ti", "quadrupole_coupling_size_MHz": 5.58, "highest_NQR_line_MHz": 1.2}, "Ti5": {"Vzz_1e21_V_per_m2": -1.34, "asymmetry": 0.24, "isotope": "49Ti", "quadrupole_coupling_size_MHz": 8.0, "highest_NQR_line_MHz": 1.7}, "Zn": {"Vzz_1e21_V_per_m2": -0.34, "asymmetry": 0.0, "isotope": "67Zn", "quadrupole_coupling_size_MHz": 0.994, "highest_NQR_line_MHz": 0.298}, "In1": {"Vzz_1e21_V_per_m2": -0.17, "asymmetry": 0.0, "Vzz_axis": "along c", "isotope": "115In", "quadrupole_coupling_size_MHz": 3.1, "highest_NQR_line_MHz": 0.516}, "In2": {"Vzz_1e21_V_per_m2": 0.13, "asymmetry": 0.0, "Vzz_axis": "along c", "isotope": "115In", "quadrupole_coupling_size_MHz": 2.37, "highest_NQR_line_MHz": 0.395}}}, "structure": {"cell": {"a": 4.182, "c": 16.628}, "sites": [["Ti", "1a", 0, 0, 0], ["Ti", "1b", 0, 0, 0.5], ["Ti", "2g", 0, 0, 0.2433], ["Ti", "4i", 0, 0.5, 0.1163], ["Ti", "4i", 0, 0.5, 0.3719], ["Zn", "1c", 0.5, 0.5, 0], ["In", "1d", 0.5, 0.5, 0.5], ["In", "2h", 0.5, 0.5, 0.2445]], "relaxed_in": "r²SCAN", "starting_structure": "a calculated one from the Alexandria database"}, "ground_state": {"method": "r²SCAN", "program": "dft", "energy_above_hull_meV_per_atom": 14, "magnetic_order": "ferromagnetic"}, "notes_on_the_results": {"notes": ["At In1, a coarser mesh of k-points changes the gradient by 13%.", "At In2, a coarser mesh of k-points changes the gradient by 15%.", "At Ti1, Ti2, Ti3, Ti4, Ti5 and Zn, a coarser mesh of k-points may change the gradient by up to a quarter, or by 0.04 × 10²¹ V/m² where it is small."]}, "run_times": {"this_property": ["r²SCAN single point with electric field gradients (16 atoms, 676 k-points, spin-polarised): 10 min on 32 vCPUs (Intel Xeon).", "r²SCAN single point with electric field gradients (16 atoms, 288 k-points, spin-polarised): 6.3 min on 16 vCPUs (AMD EPYC).", "r²SCAN single point (16 atoms, 726 k-points, spin-polarised): 10 min on 32 vCPUs (AMD EPYC).", "Together these used 13 vCPU-hours."]}}